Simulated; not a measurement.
{"formula": "HfZr2Ni4Bi4", "space_group": "I-42m", "property": "orbital make-up of the electronic states", "method": {"name": "r²SCAN, with Löwdin's projections of the states", "program": "our DFT code", "known_error": "In our tests on 61 crystals, our DFT code and VASP agreed within 0.05 eV on a centre and 1 point on a share nine times in ten, but another choice of orbitals often changes a share by 10 to 60% of itself, and typically moves a centre by 0.1 eV, or by 0.3 for an early metal's d and 0.7 for a metal's p."}, "notes": ["Our DFT code projects the states on free atoms' orbitals, made orthogonal by Löwdin's method, and our own script averages over energy, so counts and shares are approximate.", "A shell's centre is the mean energy of the middle 80% of its filled states, over all its element's atoms, and its marks are the means around their 10% and 90% points. Its count includes its share of the bonds, so a formally empty shell has one too.", "Energies are from the valence-band top, and states are counted down to −12 eV, or −17 for Hf 5d, Zr 4d, Bi 6s and Bi 6p. A shell may have gaps between its marks, so its centre is a mean and needn't be a level. Weight in a distant band can pull a mark far out, and the centre too.", "The shares of the highest filled and the lowest empty state are means over any states that are degenerate with them. Those within 0.3 eV can differ, since a flatter band nearby can outweigh that state.", "The rest of the states lies in shells that aren't named, such as most elements' outer s, or in no orbital, as between the atoms. Most metals' empty p shells aren't projected on, so their neighbours' counts and shares take in part of that weight.", "These states are calculated without spin–orbit coupling, which would split Bi 6p and Hf 5d.", "The remaining notes are on the crystal's structure and ground state.", "Without spin–orbit coupling, the gap in r²SCAN of a compound of Pb, Bi or Po can be far wider than the real one, as it is in PbTe and Bi₂Te₃."], "values": {"filled_shells": {"Hf 5d": {"electrons_per_atom": 3.1, "centre_eV": -2.21, "lower_mark_eV": -6.2, "upper_mark_eV": -0.4}, "Zr 4d": {"electrons_per_atom": 3.2, "centre_eV": -2.22, "lower_mark_eV": -5.8, "upper_mark_eV": -0.4}, "Ni 3d": {"electrons_per_atom": 8.9, "centre_eV": -1.89, "lower_mark_eV": -3.1, "upper_mark_eV": -0.9}, "Bi 6s": {"electrons_per_atom": 1.7, "centre_eV": -11.25, "lower_mark_eV": -11.8, "upper_mark_eV": -8.6}, "Bi 6p": {"electrons_per_atom": 3.7, "centre_eV": -3.0, "lower_mark_eV": -5.0, "upper_mark_eV": -0.7}}, "shares_within_0.3_eV_of_the_valence_band_top_percent": {"Zr 4d": 32, "Bi 6p": 25, "Ni 3d": 21, "Hf 5d": 15, "Bi 6s": 1, "the rest": 7}, "shares_within_0.3_eV_of_the_conduction_band_bottom_percent": {"Ni 3d": 38, "Zr 4d": 32, "Bi 6p": 15, "Hf 5d": 6, "Bi 6s": 2, "the rest": 6}, "shares_of_the_highest_filled_state_percent": {"Zr 4d": 41, "Bi 6p": 36, "Ni 3d": 14, "the rest": 8}, "shares_of_the_lowest_empty_state_percent": {"Ni 3d": 43, "Zr 4d": 28, "Bi 6p": 10, "Bi 6s": 8, "the rest": 11}}, "structure": {"cell": {"a": 6.195, "c": 12.219}, "sites": [["Hf", "2a", 0, 0, 0], ["Zr", "4d", 0, 0.5, 0.25], ["Ni", "8i", 0.2337, 0.2337, 0.1295], ["Bi", "4c", 0, 0.5, 0], ["Bi", "4e", 0, 0, 0.268]], "relaxed_in": "r²SCAN", "starting_structure": "a calculated one from the Open Quantum Materials Database"}, "ground_state": {"method": "r²SCAN", "program": "our DFT code", "energy_above_hull_meV_per_atom": 0, "magnetic_order": "none"}, "run_times": {"this_property": ["Our DFT code, r²SCAN single point with density of states (11 atoms, 6×6×6 k-mesh, 10×10×10 k-mesh for the density of states): 48 s on 16 vCPUs (AMD EPYC)."]}}